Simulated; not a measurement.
{"formula": "Sr4Mn3O8Cl2", "space_group": "I4/mmm", "property": "altermagnetism and spin splitting", "method": {"name": "r²SCAN+U (U = 1.7 eV on Mn)", "program": "dft", "known_error": "Its classing of a given order agreed with a second analysis for all 137 antiferromagnets in our tests, so it is as sure as the calculated order and structure."}, "notes": ["The remaining notes are on the crystal's structure and ground state.", "In our tests on oxides, the gap in r²SCAN with a U missed measured ones by 0.5 eV on average, and was about as often too wide as too narrow.", "r²SCAN+U can choose the wrong magnetic order, or give one to a crystal that really has none."], "values": {"is_altermagnet": false, "largest_spin_moment_within_a_sphere_μB": 3.2}, "structure": {"cell": {"a": 3.834, "c": 32.797}, "sites": [["Sr", "4e", 0, 0, 0.323], ["Sr", "4e", 0, 0, 0.4427], ["Mn", "2a", 0, 0, 0], ["Mn", "4e", 0, 0, 0.1189], ["O", "4c", 0, 0.5, 0], ["O", "4e", 0, 0, 0.0585], ["O", "8g", 0, 0.5, 0.127], ["Cl", "4e", 0, 0, 0.2146]], "relaxed_in": "r²SCAN+U (U = 1.7 eV on Mn)", "starting_structure": "a calculated one from the Materials Project"}, "ground_state": {"method": "r²SCAN+U", "program": "dft", "energy_above_hull_meV_per_atom": 0, "magnetic_order": "antiferromagnetic"}, "notes_on_the_results": {"notes": ["In the calculated order, spins are opposed in all of the Mn1–Mn1 pairs at 3.83 Å and in all of the Mn2–Mn2 pairs at 3.83 Å. An element's sites are numbered as they come in the structure. The real crystal's pattern can be another.", "It isn't an altermagnet, since a translation takes one spin's atoms to the other's, which makes the two spins' bands the same at every k-point. None of the orders that were searched is one."]}}